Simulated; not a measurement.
{"formula": "Ba3Ca2Si2N6", "space_group": "C2/c", "property": "point defect", "of": {"defect": "Ba on Ca's site"}, "method": {"name": "DD-RSH-CAM supercell at one k-point, with the atoms held where r²SCAN left them after a search in PBEsol, and corrected for its size", "program": "VASP 6.6.1, with our DFT code for the band gap and the permittivities, and pydefect 0.10.1 for the correction"}, "notes": ["Charges from +2 to −2 were calculated, in a supercell of 78 atoms whose images lie 10.1 Å apart. There, at one mean-value k-point, away from Γ, VASP relaxed 17 defect structures with PBEsol, and then, with r²SCAN, the best at each charge that the defect held. A relaxation stops, often at its first step in the second functional, once it is predicted to gain under 4 meV more in the first or 8 meV in the second, and that gain is counted. One that runs out of steps may have up to 50 meV left. The size correction (after Kumagai and Oba) uses a static permittivity of 16.4 to 19.9 by axis.", "VASP then ran DD-RSH-CAM on four of the defect's structures and on the perfect cell, with the atoms held. Those are the states that were stable in r²SCAN or might become so, and the hybrid hasn't tested any other charge. The valence-band top is the perfect cell's highest level, moved by r²SCAN's step from its k-point to the true top, and the gap of 3.1 eV is DD-RSH-CAM's by our DFT code. DD-RSH-CAM's share of exact exchange falls from 100% at short range to 19% at long range, which is the inverse of the crystal's electronic permittivity, and is half way between at 0.4 Å.", "An electron that might trap itself beside it wasn't sought. Only the nearest neighbours are listed, so longer bonds may be left out.", "The remaining notes are on the crystal's structure and ground state.", "The gap in r²SCAN is typically 20 to 30% too narrow, by our tests."], "caution": "Some of these results are doubtful; see the notes after them.", "structure": {"cell": {"a": 10.06, "b": 6.833, "c": 13.288, "beta": 101.51}, "sites": [["Ba", "4e", 0, 0.0964, 0.25], ["Ba", "8f", 0.0599, 0.2373, 0.9923], ["Ca", "8f", 0.152, 0.4406, 0.7174], ["Si", "8f", 0.221, 0.3511, 0.4205], ["N", "8f", 0.0637, 0.4535, 0.3707], ["N", "8f", 0.1671, 0.1036, 0.6613], ["N", "8f", 0.2126, 0.0908, 0.4461]], "relaxed_in": "r²SCAN", "starting_structure": "a calculated one from the Materials Project"}, "values": {"host_band_gap_eV": 3.11, "stable_charges": [1, 0, -1], "transition_levels": [{"charges": "+1/0", "above_valence_band_eV": 0.36, "below_conduction_band_eV": 2.75}, {"charges": "0/-1", "above_valence_band_eV": 2.88, "below_conduction_band_eV": 0.23}]}, "ground_state": {"method": "r²SCAN", "program": "our DFT code", "energy_above_hull_meV_per_atom": 0, "magnetic_order": "none"}, "notes_on_the_results": {"notes": ["As the Fermi level rises through the gap, the defect's charge goes from +1 to 0, then −1. (+1/0) lies 0.36 eV above the valence-band top and 2.75 eV below the conduction-band bottom. (0/−1) lies 2.88 eV above the valence-band top and 0.23 eV below the conduction-band bottom.", "Counting from the valence-band top, the study from r²SCAN's energies, in HSE06's gap of 2.6 eV, has (+1/0) at 0.11 eV; (0/−1) at 2.55 eV. That puts (+1/0) 2.52 eV and (0/−1) 0.08 eV below HSE06's conduction-band bottom. That study's energy at a charge of +1 isn't plain r²SCAN's, whose self-interaction tends to spread a carrier. The trapped hole's energy is taken from its orbital, as calculated in the same structure without that carrier.", "At a charge of 0, it has 5 N at 2.55 to 2.86 Å, where Ca had 5 N at 2.36 to 2.79 Å. At a charge of −1, with one unpaired electron and 31% of the atoms' spin on one Ba, it has 5 N at 2.58 to 2.88 Å, where Ca had 5 N at 2.36 to 2.79 Å. At a charge of +1, with one unpaired electron and 47% of the atoms' spin on one N, it has 5 N at 2.55 to 2.84 Å, where Ca had 5 N at 2.36 to 2.79 Å.", "At a charge of +1, DD-RSH-CAM leaves a force of 1.1 eV/Å, net of any in the perfect cell, on an atom, so that state might gain up to some tenths of an eV by relaxing."], "on_the_method": {"known_error": "This sort of defect wasn't checked systematically, but donors' levels deeper than 0.1 eV were 0.4 eV from measured ones on average, and anion vacancies' 0.2 eV."}}, "run_times": {"this_property": ["Our DFT code, r²SCAN DFPT permittivity and Born charges with their ground state (26 atoms, 36 k-points, further k-points of its own for the field's response): 27 s on 16 vCPUs (AMD EPYC).", "Our DFT code, RPA@r²SCAN dielectric matrix at one q-point with its ground state (26 atoms, 3 k-points, 1,867 empty bands, 150 eV screening cutoff): 79 s on 16 vCPUs (AMD EPYC).", "Our DFT code, DD-RSH-CAM single point (26 atoms, 30 k-points): 4.9 min on 16 vCPUs (AMD EPYC).", "Our DFT code, DD-RSH-CAM's screened stand-in single point with band energies (26 atoms, 30 k-points, bands at 2 k-points): 6.1 min on 16 vCPUs (AMD EPYC).", "Our DFT code, r²SCAN single point (26 atoms, 24 k-points): 15 s on 4 vCPUs (AMD EPYC).", "Our DFT code, HSE06 single point with band energies (26 atoms, 30 k-points, bands at 2 k-points): 3.7 min on 16 vCPUs (AMD EPYC).", "Our DFT code, r²SCAN single point with band energies (26 atoms, 42 k-points, bands at 4 k-points): 9 s on 16 vCPUs (AMD EPYC).", "Our DFT code, r²SCAN DFPT Γ-point phonons, permittivity and Born charges with their ground state (26 atoms, 36 k-points, further k-points of its own for the field's response): 2.3 min on 16 vCPUs (AMD EPYC).", "pydefect, finite-size charge corrections, 27 runs: 2 to 9 s each on 4 vCPUs, summing to 76 s.", "Its runs, timed or not, include those on the perfect crystal, and the semilocal search for the defect's structures."]}}